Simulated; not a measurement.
{"formula": "Sc2CuAu", "space_group": "Fm-3m", "property": "plasma frequency and Fermi velocity", "method": {"name": "r²SCAN", "program": "The DFT code and BoltzTraP2 26.3.1", "known_error": "In our tests on 28 metals, its plasma frequencies missed the measured ones by 13% in the median and were mostly too high, most of all in the magnets Fe and FeSn, at 1.7 and 2.6 times the measured."}, "notes": ["BoltzTraP2 interpolated the bands from 256 irreducible k-points. The sums over the Fermi surface are at 300 K, without spin–orbit coupling. The plasma frequency is Drude's, unscreened. All electrons are taken to have one mean free path λ, which isn't calculated. Correlations that make electrons heavier are left out."], "structure": {"cell": {"a": 6.633}, "sites": [["Sc", "8c", 0.25, 0.25, 0.25], ["Cu", "4a", 0, 0, 0], ["Au", "4b", 0.5, 0.5, 0.5]], "relaxed_in": "r²SCAN", "starting_structure": "a calculated one from the Open Quantum Materials Database"}, "values": {"plasma_frequency_eV": 4.85, "rms_fermi_velocity_1e5_m_per_s": 5.33, "resistivity_times_mean_free_path_1e-16_ohm_m2": 11.4}, "ground_state": {"method": "r²SCAN", "program": "dft", "energy_above_hull_meV_per_atom": 7, "magnetic_order": "none"}, "notes_on_the_results": {"notes": ["On their own k-mesh, these sums have 0.58 states per eV and atom at the Fermi level."]}, "run_times": {"this_property": ["r²SCAN single point with band energies, 5 runs (4 atoms, 9×9×9 k-mesh): from 8 s (bands at 256 k-points) to 14 s (bands at 320 k-points) on 4 vCPUs (AMD EPYC), summing to 55 s.", "BoltzTraP2, band interpolation and Boltzmann transport, 3 runs (4 atoms, 4 bands): from 7 s (256 irreducible k-points) to 9 s (45 irreducible k-points) on 4 vCPUs, summing to 24 s.", "Together these used 5.3 vCPU-minutes."]}}